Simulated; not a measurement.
{"formula": "RbMgRhF6", "space_group": "Imma", "property": "orbital make-up of the electronic states", "method": {"name": "r²SCAN, with Löwdin's projections of the states", "program": "our DFT code", "known_error": "In our tests on 61 crystals, our DFT code and VASP agreed within 0.05 eV on a centre and 1 point on a share nine times in ten, but another choice of orbitals often changes a share by 10 to 60% of itself, and typically moves a centre by 0.1 eV, or by 0.3 for an early metal's d and 0.7 for a metal's p."}, "notes": ["Our DFT code projects the states on free atoms' orbitals, made orthogonal by Löwdin's method, and our own script averages over energy, so counts and shares are approximate.", "A shell's centre is the mean energy of the middle 80% of its filled states, over all its element's atoms, and its marks are the means around their 10% and 90% points. Its count includes its share of the bonds, so a formally empty shell has one too.", "What a shell has below the lowest energy that is counted, as in the 2s bands of N, O and F, is left out, so its count can be short.", "Energies are from the valence-band top, and states are counted down to −12 eV, or −17 for Rb 4p. A shell may have gaps between its marks, so its centre is a mean and needn't be a level. Weight in a distant band can pull a mark far out, and the centre too.", "The shares of the highest filled and the lowest empty state are means over any states that are degenerate with them. Those within 0.3 eV can differ, since a flatter band nearby can outweigh that state.", "The rest of the states lies in shells that aren't named, such as most elements' outer s, or in no orbital, as between the atoms. Most metals' empty p shells aren't projected on, so their neighbours' counts and shares take in part of that weight.", "These states are calculated without spin–orbit coupling, which would split Rb 4p.", "The remaining notes are on the crystal's structure and ground state.", "In our tests on compounds of Rh, Ir, Pd, Pt or Au with oxygen or a halogen, the gap in r²SCAN was typically 30 to 50% narrower than HSE06's, which may itself be too wide."], "structure": {"cell": {"a": 7.206, "b": 7.247, "c": 10.395}, "sites": [["Rb", "4e", 0, 0.25, 0.6558], ["Mg", "4a", 0, 0, 0], ["Rh", "4c", 0.25, 0.25, 0.25], ["F", "4e", 0, 0.25, 0.3308], ["F", "4e", 0, 0.25, 0.9394], ["F", "16j", 0.1984, 0.0464, 0.1293]], "relaxed_in": "r²SCAN", "starting_structure": "a calculated one from the Alexandria database"}, "values": {"filled_shells": {"Rb 4p": {"electrons_per_atom": 6.0, "centre_eV": -9.52, "lower_mark_eV": -9.6, "upper_mark_eV": -9.4}, "Rh 4d": {"electrons_per_atom": 7.0, "centre_eV": -1.95, "lower_mark_eV": -6.3, "upper_mark_eV": -0.1}, "F 2p": {"electrons_per_atom": 5.7, "centre_eV": -4.14, "lower_mark_eV": -6.1, "upper_mark_eV": -2.4}}, "shares_within_0.3_eV_of_the_valence_band_top_percent": {"Rh 4d": 73, "F 2p": 25, "the rest": 2}, "shares_within_0.3_eV_of_the_conduction_band_bottom_percent": {"Rh 4d": 71, "F 2p": 22, "the rest": 7}, "shares_of_the_highest_filled_state_percent": {"Rh 4d": 72, "F 2p": 27, "the rest": 1}, "shares_of_the_lowest_empty_state_percent": {"Rh 4d": 72, "F 2p": 20, "the rest": 7}}, "ground_state": {"method": "r²SCAN", "program": "our DFT code", "energy_above_hull_meV_per_atom": 0, "magnetic_order": "none"}, "notes_on_the_results": {"notes": ["The highest energy at which Rb 4p holds most of the states is −9.39 eV, and the next band begins 1.75 eV above that."]}, "run_times": {"this_property": ["Our DFT code, r²SCAN single point with density of states (18 atoms, 5×5×5 k-mesh, 11×11×11 k-mesh for the density of states): 47 s on 16 vCPUs (Intel Xeon)."]}}